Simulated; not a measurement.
{"formula": "ZnGa2O4", "space_group": "Imma", "property": "barrier to an ion's migration", "of": {"ion": "Zn", "charge": 2, "mechanism": "interstitial", "path": "the easiest that leads in all three directions"}, "method": {"name": "r²SCAN in a supercell, on paths from nudged elastic bands in the learned potential PET-MAD", "program": "The DFT code, with UPET 0.3.1 and ASE 3.30 for the paths", "known_error": "For insulators' own interstitials we have compared only four barriers with measurements, and plain r²SCAN was 0.2 to 0.4 eV too low for F in three fluorites, and 0.06 for Ag in AgBr."}, "notes": ["The barrier is the least energy, above the lowest form of one isolated interstitial, at which the hops that were found join into one network in three directions. The energy to make the interstitial, its binding to other defects, and zero-point motion are left out.", "The supercell has 56 atoms and repeats every 8.3 Å, with the crystal's lattice held. The interstitial is made by adding Zn²⁺, against a uniform background charge, so no polaron goes with it.", "The potential's own figures, the hops' lengths and the size corrections come from structures that the learned potential PET-MAD relaxed and DFT didn't. The potential was trained on r²SCAN, and has no notion of charge.", "Each energy has its own size correction, for the strain between the defect and its periodic copies, which the potential finds in a cell of 224 atoms. By a sum over point charges, the charge's interaction with its copies makes the barrier too high by about 0.5 eV divided by the static permittivity, which wasn't calculated.", "The search follows a limited number of forms and hops, and can miss a lower path.", "Fixed settings of the search for hops, unless a run says otherwise: BFGS relaxes the defect's forms to 0.015 eV/Å or for 150 steps, whichever comes first. Each hop is first relaxed halfway along, in up to 5 of the roomiest ways past the atoms in between. Only hops that may bear on a barrier, and a few more, get a band, by one of those ways. Another way gets one only if its middle lies below that band's top, so a lower way can be missed. A band starts with 5 to 9 images between its ends, and has springs of 1 eV/Å² and the improved tangent. FIRE moves it to 0.3 eV/Å or for 25 steps, and then, with its top image climbing and looser limits for the others, to 0.04 eV/Å or for 80 steps. A band that passes a resting place is split there. A top image that hasn't settled is then moved on its own, by BFGS. A hop is given up if its ends relax to other places, if over 0.12 eV/Å is left on its top image, or if an atom jumps over 2.2 Å between images. In a larger cell BFGS relaxes each form and saddle to 0.01 eV/Å or for 110 steps, with a saddle kept from moving along its unstable mode, or along its band if none is found. It counts as lost there if its fastest atom's distance to one of its 4 nearest neighbours changes by over 0.3 Å. Any band still running 120 minutes into the search is stopped, and so is any relaxation at 180 minutes.", "Fixed settings of the denser bands in PET-MAD: up to 12 hops that still have no saddle, and may decide the easiest path or the barrier that was asked for, get such bands from two starts, and keep the lower. Those have 7 to 35 images between their ends, whatever number the run has set, and springs of 5 eV/Å². FIRE moves them whole for up to 250 steps, and only then do their top images climb, by BFGS. They are given up 220 minutes into the search, and in this potential the search's other two limits on time are 180 minutes longer than usual.", "Fixed settings of DFT's correction of a hop: it takes up to 10 quasi-Newton steps, which start from the potential's force constants and move no atom over 0.2 Å. They end once the next is predicted to change the energy by under 0.02 eV, or 0.06 after the last that is allowed, and that change is added. A saddle whose first forces reach 0.15 eV/Å (rms) is also tested by a step off it, if any step is left.", "The remaining notes are on the crystal's structure and ground state.", "The gap of an oxide of Zn, Cd, In or tetravalent Sn in r²SCAN is often half the real one."], "structure": {"cell": {"a": 5.811, "b": 5.934, "c": 8.328}, "sites": [["Zn", "4c", 0.25, 0.25, 0.25], ["Ga", "4a", 0, 0, 0], ["Ga", "4e", 0, 0.25, 0.6347], ["O", "8h", 0, 0.005, 0.2354], ["O", "8i", 0.2352, 0.25, 0.9979]], "relaxed_in": "r²SCAN", "starting_structure": "a guess, made by putting other elements into another crystal's structure, and relaxing or resizing it with learned potentials"}, "values": {"barrier_in_all_three_directions_eV": 0.86, "hops_calculated_in_DFT": [{"between": "form A and form C", "length_Å": 1.95, "saddle_above_the_lowest_form_eV": 0.82}, {"between": "form C and form C", "length_Å": 1.43, "direction": "along c", "saddle_above_the_lowest_form_eV": 0.86}, {"between": "form A and form C", "atoms_move_in_step": false, "atoms_move_by_Å": [2.0, 1.77], "saddle_above_the_lowest_form_eV": 0.86}, {"between": "form A and form C", "length_Å": 2.65, "saddle_above_the_lowest_form_eV": 0.9}], "energy_above_the_lowest_form_eV": {"form A": 0.0, "form B": 0.09}, "neighbours_of_the_moving_ion": {"at_the_limiting_saddle": "2 O at 1.79 Å, 2 more O at 2.15 to 2.26 Å and 3 Ga at 2.51 to 2.71 Å", "nearest_other_atom_there": "Zn at 2.39 Å", "nearest_O_there_had_they_not_moved": "1.56 Å"}, "size_correction_in_the_barrier_eV": 0.05, "by_the_learned_potential_alone": {"barrier_in_all_three_directions_eV": 0.89, "energies_along_the_limiting_hop_without_size_correction_eV": [0.64, 0.75, 0.84, 0.36, 0.01, 0.14, 0.72, 0.82, 0.03, 0.0, 0.42, 0.83, 0.75, 0.64], "limiting_hop_bows_by_Å": 1.9}}, "ground_state": {"method": "r²SCAN", "program": "dft", "energy_above_hull_meV_per_atom": 57, "magnetic_order": "none"}, "notes_on_the_results": {"notes": ["As the potential relaxes it, without DFT, the interstitial can rest in several forms. Form A is at (0.50, 0.25, 0.13), with 4 O at 1.92 Å, 1 Ga at 2.49 Å and 2 Zn at 2.38 Å. Form B, which is 0.04 eV higher, is at (0.29, 0.75, 0.19), with 3 O at 1.85 to 2.00 Å, 2 more O at 2.25 Å and 2 Ga at 2.43 Å (1 atom of Ga has moved 1.4 Å). Form C, which is 0.69 eV higher, is at (0.28, 0.01, 0.09), with 4 O at 1.87 to 2.01 Å, 3 Ga at 2.42 to 2.81 Å and 1 Zn at 2.41 Å.", "The path also needs 1 other kind of hop, with a lower saddle, which this calculation left to the potential.", "In the potential, and before any correction for the cell's size, the limiting hop has a resting place on the way, 0.84 eV below the saddle.", "On the potential's interstitial and saddle, r²SCAN found forces of 0.16 eV/Å (rms). Relaxing them in r²SCAN moved atoms by up to 0.05 Å. That took 1 step for the interstitial and 1 step for the saddle.", "Of 11 candidate hops, the potential has a finished band for 9. With no correction for the cell's size, it has the limiting hop's top at 0.84 eV. The lowest hops that this calculation left to the potential are one from form A to form A, in which 2 atoms move together, by 1.77 and 1.77 Å, with its top at 0.19 eV; one from form B to form B, of 2.38 Å along a, at 0.58 eV by a path that bows 2.7 Å; one from form C to form C, of 2.55 Å along a, at 0.84 eV. Those with no finished band include one from form B to form C, of 1.75 Å, whose roughly relaxed middle lies at 1.23 eV.", "The easiest path, which crosses the crystal along a, takes 0.10 eV without a size correction, by a calculation that rests partly on structures which only the potential relaxed.", "In the supercell the potential has 0.19 eV for the saddle that limits its own easiest path, and on the same structures, with no atom moved, a second potential, PET-OMat, has 0.13 eV.", "The remaining notes are on the crystal's structure and ground state.", "The crystal lies 57 meV per atom above another structure of this formula, one from the Materials Project in space group Fd-3m."]}, "run_times": {"this_property": ["The learned potential PET-MAD, relaxations and nudged elastic bands for an interstitial's hops, then single points of the smaller cell in PET-OMat (57 atoms, at least 9 paths, minima and saddles relaxed again with 225 atoms): 51 min on 16 vCPUs (AMD EPYC).", "The learned potential PET-MAD, finite-difference Hessian to precondition DFT's steps, 6 runs (57 atoms): 32 to 35 s each on 4 vCPUs (Intel Xeon), summing to 3.4 min.", "r²SCAN single point, 16 runs (57 atoms, 1 k-point, charged cell): 9 to 14 s each on 4 vCPUs, summing to 3.2 min.", "Together these used 14 vCPU-hours."]}}